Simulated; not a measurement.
{"formula": "VCoAs", "space_group": "P-62m", "property": "magnetic ground state among collinear orders", "method": {"name": "r²SCAN", "program": "dft", "known_error": "On metals of V to Ni other than oxides and halides in our tests, it told rightly whether a magnet has a net moment or is an antiferromagnet in 82 of 96, made strong magnets' net moments 14% too large on average, and gave moments to 13 of 22 that have no magnetic order. Its competing phases and elements may have used any of our builds. Put on one zero, their energies agreed within 0.13 meV per atom in nine of ten, but about one magnetic run in fifty ended in another state."}, "notes": ["The moments are spins alone, and a site's is that within a sphere whose radius is about 0.4 of its atom's shortest bond.", "A label such as As1 counts that element's sites, in the structure's order.", "r²SCAN puts the magnetic metals Cr, Fe and Co too low in energy beside many of their compounds, so one that has been made can seem unstable, most of all where that element is among its competing phases.", "Plain r²SCAN's moments in the antiferromagnetic metals that we tested were about right where the measured ones are large, but 1 to 2 μB too high where those are about 2 μB or less. Plain r²SCAN also gives moments, small or large, to many metals that have no magnetic order.", "r²SCAN's large moments on V made several metals' volumes over 5% too large in our tests."], "caution": "Some of these results are doubtful; see the notes after them.", "values": {"magnetic_order": "antiferromagnetic", "kind_of_order_is_decided_in_this_method": true, "net_moment_μB_per_formula_unit": 0.0, "site_moments_μB": {"V": [1.71, -1.71, 1.67, -1.67], "Co": [0.87, -0.87, 0.5, -0.5], "As1": [0.04, -0.04]}, "list_of_orders": [{"order": "the ground state's order (spins opposed in none of the Co–Co pairs at 2.54 Å, 2/3 of the Co–V pairs at 2.72 Å, none at 2.87 Å and 2/3 of the V–V pairs at 3.09 Å)", "energy_meV_per_magnetic_atom": -17.9}, {"order": "spins opposed in none of the Co–Co pairs at 2.54 Å, none of the Co–V pairs at 2.72 Å, 2/3 at 2.87 Å and 2/3 of the V–V pairs at 3.09 Å (0.8 μB on Co)", "energy_meV_per_magnetic_atom": -16.4}, {"order": "parallel spins (1.2 μB on V)", "energy_meV_per_magnetic_atom": 0}]}, "structure": {"cell": {"a": 6.016, "c": 3.726}, "sites": [["V", "3f", 0.4155, 0, 0], ["Co", "3g", 0.7545, 0, 0.5], ["As", "1a", 0, 0, 0], ["As", "2d", "1/3", "2/3", 0.5]], "relaxed_in": "r²SCAN", "starting_structure": "a calculated one from the Alexandria database"}, "ground_state": {"method": "r²SCAN", "program": "dft", "energy_above_hull_meV_per_atom": 28}, "notes_on_the_results": {"notes": ["By their coarse meshes of k-points, the list's energies can be several meV off.", "The crystal lies 28 meV per atom above another structure of this formula, one from the Materials Project in space group Pnma.", "Spins are parallel out to 2.86 Å, and opposed in 2/3 of the V–V pairs at 3.13 Å and in none of the Co–Co pairs at 3.73 Å. That leaves out the Co atoms with smaller moments.", "This is the lowest state found from 17 collinear starts. The list's distances and energies, per magnetic atom, are from rougher runs with fewer k-points, on the structure relaxed from parallel spins. With the two compared states relaxed and with the full k-points, this state lies 35 meV per magnetic atom below parallel spins. The list leaves out further states, from +2.5 up. The atoms that count as magnetic here are all of the V and 1/3 of the Co.", "By our own fit to the orders' energies, the couplings compete. So a non-collinear order, which this search leaves out, is likely to be lower.", "In its magnetic order, a distortion strains the crystal by up to 0.3% and shifts atoms by up to 0.06 Å, which is averaged out in the structure that is given."]}}